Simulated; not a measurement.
{"formula": "C17H9Cl2NO3Pb", "space_group": "P-1", "property": "band gap", "method": {"name": "HSE06, without phonons or spin–orbit coupling, but for the values that name the coupling", "program": "dft", "known_error": "In our tests on 150 semiconductors to which it gave 1 to 4 eV, HSE06 missed the measured gap by 0.3 eV on average, and was up to about 1 eV too narrow in ionic ones."}, "notes": ["The change that spin–orbit coupling makes to the gap is from HSE06 made self-consistent with it.", "In our tests on five halides of Tl or Pb, HSE06's gap with the coupling was 0.4 to 1.0 eV narrower than the measured one.", "Coordinates of k are in the reciprocal axes of the conventional cell."], "structure": {"cell": {"a": 7.074, "b": 10.049, "c": 11.216, "alpha": 102.84, "beta": 102.18, "gamma": 99.56}, "sites": [["N", "2i", 0.2392, 0.3054, 0.1707], ["H", "2i", 0.036, 0.9217, 0.6254], ["H", "2i", 0.1442, 0.7814, 0.2194], ["H", "2i", 0.1736, 0.5789, 0.0543], ["H", "2i", 0.203, 0.3301, -0.009], ["H", "2i", 0.2575, 0.6203, 0.7247], ["H", "2i", 0.3249, 0.4749, 0.8657], ["H", "2i", 0.302, 0.9764, 0.6584], ["H", "2i", 0.3562, 0.1459, 0.5562], ["H", "2i", 0.3699, 0.2336, 0.7869], ["Pb", "2i", 0.3143, 0.0647, 0.1029], ["C", "2i", 0.1684, 0.7193, 0.2864], ["C", "2i", 0.1732, 0.7682, 0.4102], ["C", "2i", 0.1691, 0.8992, 0.5988], ["C", "2i", 0.188, 0.5181, 0.123], ["C", "2i", 0.1909, 0.5797, 0.2482], ["C", "2i", 0.2088, 0.3816, 0.088], ["C", "2i", 0.1998, 0.6875, 0.4985], ["C", "2i", 0.2208, 0.4981, 0.3371], ["C", "2i", 0.2282, 0.5526, 0.4677], ["C", "2i", 0.2482, 0.362, 0.2922], ["C", "2i", 0.2646, 0.4681, 0.556], ["C", "2i", 0.2762, 0.5165, 0.6854], ["C", "2i", 0.2957, 0.3322, 0.5118], ["C", "2i", 0.2973, 0.2769, 0.3806], ["C", "2i", 0.3137, 0.4323, 0.7661], ["C", "2i", 0.3321, 0.2485, 0.5951], ["C", "2i", 0.3399, 0.2971, 0.7216], ["O", "2i", 0.1518, 0.8954, 0.4688], ["O", "2i", 0.191, 0.7631, 0.6115], ["O", "2i", 0.3422, 0.1629, 0.3445], ["Cl", "2i", 0.0777, 0.0515, 0.8713], ["Cl", "2i", 0.3844, 0.7798, 0.9749]], "relaxed_in": "r²SCAN+rVV10", "starting_structure": "a measured one from the Crystallography Open Database"}, "values": {"band_gap_eV": 2.27, "gap_type": "direct", "valence_top_at": "zone-boundary point k = (0, 0, 0.5)", "conduction_bottom_at": "zone-boundary point k = (0, 0, 0.5)", "least_direct_gap_eV": 2.27, "band_gap_with_spin_orbit_eV": 2.27, "least_direct_gap_with_spin_orbit_eV": 2.27}, "ground_state": {"method": "r²SCAN+rVV10", "program": "dft", "energy_above_hull_meV_per_atom": 242, "band_gap_eV": 1.74, "band_gap_with_spin_orbit_eV": 1.74, "magnetic_order": "none"}, "notes_on_the_results": {"notes": ["The valence bands are as high at Γ, to within 0.01 eV.", "The conduction bands are as low at the zone-boundary point k = (0, 0.5, −0.5), to within 0.01 eV.", "The remaining notes are on the crystal's structure and ground state.", "Its volume ends 5% smaller than in the measured structure from which it began. The calculation leaves out thermal and zero-point expansion."]}, "run_times": {"this_property": ["HSE06 single point with band energies (66 atoms, 12 k-points, bands at 6 k-points): 35 s on 32 vCPUs (AMD EPYC).", "HSE06 single point with band energies (66 atoms, 6 k-points, bands at 2 k-points): 29 s on 16 vCPUs (AMD EPYC).", "HSE06+SOC single point with band energies (66 atoms, 6 k-points, bands at 2 k-points): 2.2 min on 32 vCPUs (AMD EPYC).", "Together these used 97 vCPU-minutes."]}}